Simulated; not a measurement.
{"fragment": "SiF2I2", "formula": "SiF2I2", "face": "Mo₅Si₃(110)", "about": "Part of a network of reactions for the thermal atomic layer deposition of Mo5Si3 on itself. The slab was cut from the crystal at rev-vdW-DF2's lattice (a = 9.661, c = 4.905 Å), and is 6.8 Å thick, with its lowest 39% of atoms held and Si outermost. In rev-vdW-DF2 it had the lowest surface energy of 18 endings of 3 low-index faces that aren't polar, each in its smallest cell, at chemical potentials midway between those of the film's equilibria with its two neighbouring solids. In rev-vdW-DF2's tests of this slab with Cl, CO and an adatom, a finer k-mesh than the energies' moved an energy of adsorption by up to 0.01 eV (0.7%), a wider cell (where the site was the same) by 0.010 eV (0.5%), and more held layers by 0.11 eV (5.8%), where the percentages are of those energies' mean size.", "method": "Plane-wave PAW DFT. rev-vdW-DF2 made the structures and vibrations, from starts that learned potentials proposed, and r²SCAN+rVV10, optB88-vdW and RPBE are single points on those structures. optB88-vdW is close kin to rev-vdW-DF2, so their agreement shows little, and RPBE has no dispersion, so it binds large fragments too weakly. A star marks what is adsorbed. Each fragment is alone in its cell on a clean face, where a film that grows is crowded and rough. Energies are electronic, with no zero-point energy unless they say so. The slab is Mo30Si24, with its lowest 21 atoms held, in a cell of 1.01 nm² by 25 Å, with a dipole correction. Its k-mesh is 2×2 shifted for structures and 3×3 for energies, which are extrapolated from a Gaussian smearing of 0.2 eV. Each energy had a search for lower electronic states. rev-vdW-DF2's also tested for a magnet, and the other methods have spin only where it found one. Free molecules and solids were relaxed in rev-vdW-DF2 too, in cells and meshes of their own, and each method has one cutoff for them and the slab. Atoms count as bonded within 1.22 times the sum of their covalent radii plus 0.1 Å, and hollows of different stacking aren't told apart. Wavenumbers are with the slab held still, so by the reduced mass the stretch of a bond to one of its atoms is too low, by up to about half where that atom is much the lighter.", "search": "The learned potential PET-MAD relaxed 112 starts, which were made by bringing the free molecule down onto the face, so a form that lies behind a barrier isn't among them. It then tried 96 changes to the lowest. Another learned potential relaxed 144 more starts. DFT relaxed 5 of the proposed structures.", "known_errors": ["Against 9 binding energies of H, O and small molecules on Ru, Rh and Ir, derived from measurements, the mean absolute error was 0.33 eV (29% of the mean size) in rev-vdW-DF2, 0.49 (43%) in r²SCAN+rVV10, 0.33 (29%) in optB88-vdW and 0.29 (25%) in RPBE. In rev-vdW-DF2, all of them were too strong. RPBE's error is mostly that of NH₃ and two alkanes, which it binds too weakly or not at all. In rev-vdW-DF2, 7 differences between them of over 0.2 eV (0.61 on average) were 25% off, and 100% had the right sign. So rev-vdW-DF2 missed our pass mark (0.2 eV and 25%, with differences under 50% off and 85% right in sign). Trends between faces are barely tested. No measured case had a halogen, a precursor or a large ligand, or was on Mo or a compound.", "A random 75 early fragments were searched again, about three times as hard and from another seed. In rev-vdW-DF2 that found a state over 0.1 eV lower (3% of a mean formation energy) in 6 of them, by at most 0.8 eV. The larger ones among them had had about 50 to 65 starts on PET-MAD, where later ones have 112."], "adsorption_energy_eV": {"reaction": "SiF2I2(g) → SiF2I2*", "rev-vdW-DF2": -0.58, "r²SCAN+rVV10": -0.59, "optB88-vdW": -0.63, "RPBE": 0.48, "range": "1.11 eV, 195% of their mean size (0.05 eV without RPBE)", "signs": "differ, but only by RPBE's"}, "formation_energy_eV": {"reaction": "2 HF(g) + SiH4(g) + 2 HI(g) → SiF2I2* + 4 H2(g)", "rev-vdW-DF2": -4.34, "r²SCAN+rVV10": -4.58, "optB88-vdW": -4.52, "RPBE": -2.89, "range": "1.69 eV, 41% of their mean size (0.24 eV without RPBE)", "signs": "agree"}, "desorption": {"about": "Whole, by detailed balance with an ideal gas, assuming that every collision sticks with no barrier, on 15 sites a nm². It may react sooner. The adsorbate's atoms vibrate harmonically on a rigid slab, with imaginary modes and those under 50 cm⁻¹ raised to that, which understates the entropy of what is loosely bound.", "°C": [200, 300, 400], "rev-vdW-DF2_zero_point_change_on_adsorbing_eV": 0.01, "free_energy_of_adsorption_at_10_Pa_eV": {"rev-vdW-DF2": [0.72, 0.98, 1.24], "r²SCAN+rVV10": [0.72, 0.97, 1.23], "optB88-vdW": [0.68, 0.94, 1.19]}, "log10_rate_constant_per_s": {"rev-vdW-DF2": [11.4, 12.2, 12.8], "r²SCAN+rVV10": [11.3, 12.2, 12.8], "optB88-vdW": [10.9, 11.8, 12.5], "range": [0.5, 0.4, 0.3]}, "unbound_at_this_structure_or_too_weakly_bound_for_a_rate_in": ["RPBE"]}, "in_rev-vdW-DF2": {"bonded": "I to 2 Mo", "bonds_to_the_slab_Å": {"I4–Mo(s)": [2.85, 2.9]}, "own_bonds_Å": {"F1–Si2": 1.6, "Si2–F3": 1.59, "Si2–I4": 2.6, "Si2–I5": 2.42}, "bader_charge_e": -0.03, "bader_charges_e": {"F1": -0.84, "Si2": 2.33, "F3": -0.85, "I4": -0.26, "I5": -0.41}, "work_function_eV": {"clean": 4.92, "with_it": 4.53}, "d_band_centre_of_the_bonded_atoms_when_clean_eV": -0.32, "largest_move_of_a_slab_atom_Å": 0.12, "wavenumbers_cm-1": "9 22 27 32 57 75 91 130 141 161 192 326 406 824 902", "poses_and_their_eV_above_it_on_the_structures_mesh": [["I to 2 Mo", 0.0], ["I to 2 Mo", 0.06], ["no bond to the slab", 0.19]], "structure_Å": "F1 0.00 0.00 4.70; Si2 -0.24 0.67 3.27; F3 0.61 2.02 3.25; I4 0.91 -0.94 1.58; I5 -2.58 1.11 2.83; Mo(s) 1.48 0.35 -0.90; Mo(s) -0.39 -1.65 -0.90"}, "run_times": ["a search for a fragment's poses with the learned potential PET-MAD (59 atoms): 477 s on 16 vCPUs (Intel Xeon).", "relaxations with a learned potential, and not DFT (59 atoms): 18 s on one shared H100.", "rev-vdW-DF2 relaxation of a slab, 6 runs (54 to 59 atoms): 20 to 137 s each on 16 vCPUs (AMD EPYC, Intel Xeon).", "rev-vdW-DF2 single point on a slab, with a search for lower electronic states, 3 runs (54 to 59 atoms): 17 to 326 s each on 16 vCPUs (AMD EPYC, Intel Xeon).", "r²SCAN+rVV10 single point on a slab, with a search for lower electronic states, 2 runs (54 to 59 atoms): 51 to 197 s each on 16 vCPUs (AMD EPYC, Intel Xeon).", "optB88-vdW single point on a slab, with a search for lower electronic states, 2 runs (54 to 59 atoms): 39 to 41 s each on 16 vCPUs (AMD EPYC, Intel Xeon).", "RPBE single point on a slab, with a search for lower electronic states, 2 runs (54 to 59 atoms): 27 to 41 s each on 16 vCPUs (AMD EPYC, Intel Xeon).", "rev-vdW-DF2 force constants of an adsorbate by finite differences in the DFT code (59 atoms): 388 s on 16 vCPUs (AMD EPYC)."]}